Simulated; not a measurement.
{"formula": "Sr2BN2Cl", "space_group": "Pnma", "property": "lattice thermal conductivity", "of": {"temperature_K": 300}, "method": {"name": "the phonons' Boltzmann equation with three-phonon, four-phonon and isotope scattering, and wave-like tunnelling between branches, on forces from r²SCAN", "program": "The DFT code, phono3py 4.13 and FourPhonon 1.3, with our own scripts for the force constants", "known_error": "In our test of r²SCAN near 300 K on 44 crystals that are bonded in three dimensions, it lay typically 13% above single crystals' measured values and 50% above polycrystals', and one in ten was off by a factor of 2."}, "notes": ["The conductivity is a mean over directions, for the perfect lattice as it is at 0 K, whether or not that survives to this temperature.", "The force constants were fitted to the forces in 58 randomly displaced supercells, with Born charges found by perturbation theory with r²SCAN.", "The strongest bonds set the cubic forces' share, which says little of a loosely held atom.", "The carriers' medians are weighted by the heat that each mode carries, and that of the free path needn't be the product of the other two. These medians follow whichever modes still carry the heat, so more scattering can raise them.", "The carriers' speed along a direction is only its part that way, and the figures that name no direction are of the mean.", "Branches are counted from the lowest at each wavevector.", "The phonons' mesh has 275 wavevectors, and a listed mode's share of the heat is that of all its equivalent wavevectors together. The modes nearest Γ also stand for the longer waves that the mesh misses, so their shares, and those of the lowest frequencies, depend on the mesh. The four-phonon rates are sampled at random, so the lifetime and share of a mode that is scattered mostly that way can be far off.", "Tunnelling between branches is in the conductivity, and is left out of the shares of the heat and of the medians.", "An element's sites are numbered in the order in which the structure lists them.", "Wavevectors q are in the reciprocal axes of the conventional cell.", "The remaining notes are on the crystal's structure and ground state.", "The gap in r²SCAN is typically 20 to 30% too narrow, by our tests."], "values": {"conductivity_W_per_m_K": 2.2, "conductivity_by_axis_W_per_m_K": {"a": 1.7, "b": 3.5, "c": 1.5}, "isotopically_pure_conductivity_W_per_m_K": 2.2, "conductivity_in_100_nm_grains_W_per_m_K": 1.8, "conductivity_by_axis_within_one_100_nm_grain_W_per_m_K": {"a": 1.4, "b": 2.8, "c": 1.1}, "frequency_below_which_heat_is_carried_in_100_nm_grains_cm-1": {"50%": 61, "90%": 141}, "percent_of_heat_by_the_lowest_three_branches_in_100_nm_grains": 41, "lattice_thermal_diffusivity_mm2_per_s": 1.4, "isochoric_heat_capacity_MJ_per_m3_K": 1.64, "heat_carriers": {"median_free_path_nm": 13, "median_speed_km_per_s": 1.9, "median_lifetime_ps": 7.4, "percent_of_heat_capacity_that_carries_half_the_heat": 2.0}, "heat_carriers_along_the_best_direction": {"median_speed_km_per_s": 1.6, "median_lifetime_ps": 6.2, "percent_of_heat_capacity_that_carries_half_the_heat": 2.0}, "heat_carriers_along_the_worst_direction": {"median_speed_km_per_s": 1.5, "median_lifetime_ps": 8.8, "percent_of_heat_capacity_that_carries_half_the_heat": 0.5}, "frequency_below_which_heat_is_carried_cm-1": {"50%": 52, "90%": 131}, "percent_of_heat_by_frequency_cm-1": {"0 to 20": 8, "20 to 40": 25, "40 to 60": 24, "60 to 80": 13, "80 to 100": 7, "100 to 120": 8, "120 to 140": 7, "140 to 160": 2, "160 to 180": 2, "over 180": 5}, "percent_of_heat_by_branch": {"1": 17, "2": 17, "3": 14, "4": 11, "5": 4, "6": 3, "7 to 72": 33}, "modes_that_carry_the_most_heat": [{"branch": 4, "at": "q = (1/5, 1/11, 0)", "equivalent_wavevectors": 4, "frequency_cm-1": 44, "speed_km_per_s": 4.6, "lifetime_ps": 14, "percent_of_heat": 3.2}, {"branch": 3, "at": "q = (0, 1/11, 0)", "equivalent_wavevectors": 2, "frequency_cm-1": 35, "speed_km_per_s": 4.7, "lifetime_ps": 20, "percent_of_heat": 3.0}, {"branch": 3, "at": "q = (0, 0, 1/5)", "equivalent_wavevectors": 2, "frequency_cm-1": 35, "speed_km_per_s": 4.2, "lifetime_ps": 22, "percent_of_heat": 2.6}, {"branch": 2, "at": "q = (0, 1/11, 1/5)", "equivalent_wavevectors": 4, "frequency_cm-1": 26, "speed_km_per_s": 2.4, "lifetime_ps": 37, "percent_of_heat": 2.3}, {"branch": 1, "at": "q = (0, 1/11, 0)", "equivalent_wavevectors": 2, "frequency_cm-1": 19, "speed_km_per_s": 2.6, "lifetime_ps": 47, "percent_of_heat": 2.1}, {"branch": 2, "at": "q = (1/5, 1/11, 0)", "equivalent_wavevectors": 4, "frequency_cm-1": 23, "speed_km_per_s": 2.5, "lifetime_ps": 33, "percent_of_heat": 2.1}, {"branch": 2, "at": "q = (1/5, 0, 0)", "equivalent_wavevectors": 2, "frequency_cm-1": 14, "speed_km_per_s": 2.6, "lifetime_ps": 68, "percent_of_heat": 2.0}, {"branch": 2, "at": "q = (1/5, 1/11, 1/5)", "equivalent_wavevectors": 8, "frequency_cm-1": 28, "speed_km_per_s": 2.2, "lifetime_ps": 20, "percent_of_heat": 1.9}], "heat_capacity_weighted_anharmonic_linewidth_percent_of_frequency": 2.3, "cubic_forces_at_classical_thermal_displacements_percent_of_harmonic": 17, "four_phonon_percent_of_heat_carrying_phonons_scattering": 16, "tunnelling_percent_of_conductivity": 10}, "structure": {"cell": {"a": 12.43, "b": 4.177, "c": 9.222}, "sites": [["Sr", "4c", 0.0876, 0.25, 0.1171], ["Sr", "4c", 0.1703, 0.25, 0.5596], ["B", "4c", 0.3338, 0.25, 0.3285], ["N", "4c", 0.2856, 0.25, 0.199], ["N", "4c", 0.3773, 0.25, 0.4624], ["Cl", "4c", 0.4376, 0.25, 0.8549]], "relaxed_in": "r²SCAN", "starting_structure": "a measured one from the Crystallography Open Database"}, "ground_state": {"method": "r²SCAN", "program": "dft", "energy_above_hull_meV_per_atom": 0, "magnetic_order": "none"}, "notes_on_the_results": {"notes": ["The conductivity would be 18% higher without four-phonon scattering, and 2% lower in the relaxation-time approximation.", "Our own correction for the longest sound waves, which phono3py's mesh samples poorly, gives 11% of the conductivity.", "The grains' walls are taken to scatter every phonon. The conductivity in grains includes 0.21 W/(m K) of tunnelling, which was calculated again with the walls' scattering added to the modes' widths. The values by axis within one grain include tunnelling.", "Tunnelling isn't calculated again for the mean values without four-phonon scattering and with one isotope of each element, but is held at 0.21 W/(m K).", "By the fitted force constants, the lowest optical mode at Γ is 35 cm⁻¹, moving the atoms mostly along c, with 70% of its kinetic energy on Sr (46% on Sr2 and 24% on Sr1), 15% on Cl and 12% on N; and the lowest mode of the waves that double the cell, at q = (1/2, 0, 0), is 22 cm⁻¹, moving the atoms mostly along c, with 72% of its kinetic energy on Sr (41% on Sr2 and 31% on Sr1), 14% on Cl and 11% on N. Under 40 cm⁻¹ the fit can be off by tens of cm⁻¹, and can hide a weak instability. A mode can be low because its atoms are heavy, so these shares needn't show which atom is held most loosely.", "A separate calculation of its harmonic spectrum, by frozen waves, found no imaginary mode at its own wavevectors."]}, "run_times": {"this_property": ["Drawing of randomly displaced supercells: 3 s on 4 vCPUs (AMD EPYC).", "r²SCAN single point, 50 runs: from 9 s (96 atoms, 2 k-points) to 26 s (120 atoms, 4 k-points) on 16 vCPUs (AMD EPYC), summing to 12 min.", "r²SCAN single point, 12 runs (72 atoms, 2 k-points): 20 to 24 s each on 4 vCPUs (AMD EPYC), summing to 4.4 min.", "r²SCAN DFPT permittivity and Born charges with their ground state (24 atoms, 20 k-points, further k-points of its own for the field's response): 12 s on 16 vCPUs (AMD EPYC).", "phono3py and FourPhonon, phonon Boltzmann transport with three-phonon scattering and randomly sampled four-phonon processes, after a fit of force constants to given forces (24 atoms, 275 three-phonon q-points): 5.4 min on 16 vCPUs (AMD EPYC).", "Together these used 5.0 vCPU-hours."]}}